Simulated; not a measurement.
{"formula": "Na2HgPb", "space_group": "F-43m", "property": "relaxed structure and formation energy", "method": {"name": "r²SCAN", "program": "our DFT code", "known_error": "On alloys and other crystals with few anions or none in our tests, it missed measured formation enthalpies by 0.05 eV per atom and volumes by 1.5% on average. Its competing phases and elements may have used one too. Put on one zero, their energies agreed within 0.13 meV per atom in nine of ten, but about one magnetic run in fifty ended in another state."}, "notes": ["A learned potential took the relaxation's first steps, and DFT finished it. No distortion of lower symmetry was looked for, except any that an order of spins or orbitals brings, so the crystal may be unstable against one.", "The values with spin–orbit coupling rest on a further run, with no atom moved. All the others leave it out. In our tests on six compounds, our DFT code and VASP differed by 0.01 eV per atom on average in the coupling's effect on the formation energy.", "The hull is built from a list of measured and predicted phases of these elements, in the same method. Most of those were relaxed by a learned potential and then loosely by DFT, which in a few left the potential's cell as it was.", "Without spin–orbit coupling, which lowers free atoms of Tl, Pb, Bi and Po, the cohesive energy is too high.", "The states at the Fermi level are averaged over about 0.1 eV.", "A label such as Na1 counts that element's sites, in the structure's order."], "values": {"formation_energy_eV_per_atom": -0.252, "energy_above_hull_meV_per_atom": 18, "cohesive_energy_eV_per_atom": 1.61, "band_gap_eV": 0.0, "states_at_fermi_level_per_eV_per_atom": 0.14, "unenhanced_sommerfeld_coefficient_mJ_per_K2_per_mol_of_atoms": 0.33, "density_g_per_cm3": 7.54, "volume_Å3_per_atom": 24.97, "magnetic_order": "none", "formation_energy_with_spin_orbit_eV_per_atom": -0.295, "band_gap_with_spin_orbit_eV": 0.0, "states_at_fermi_level_with_spin_orbit_per_eV_per_atom": 0.1, "dimensions_of_bonding": 3, "is_polar": false, "nearest_neighbours_Å": {"Na–Hg": 3.19, "Na–Na": 3.19, "Na–Pb": 3.19}, "neighbours": {"Na1": "4 Na at 3.19 Å, 4 Pb at 3.19 Å and 6 Hg at 3.68 Å", "Na2": "4 Na at 3.19 Å, 4 Hg at 3.19 Å and 6 Pb at 3.68 Å", "Hg": "10 Na (4 at 3.19 and 6 at 3.68 Å) and 4 Pb at 3.19 Å", "Pb": "10 Na (4 at 3.19 and 6 at 3.68 Å) and 4 Hg at 3.19 Å"}, "lowest_mixture_of_other_formulas": [{"formula": "NaHg", "space_group": "Cmcm", "share_of_atoms": 0.5, "formation_energy_eV_per_atom": -0.266, "structure_is_from": "the Materials Project"}, {"formula": "NaPb", "space_group": "I4_1/acd", "share_of_atoms": 0.5, "formation_energy_eV_per_atom": -0.273, "structure_is_from": "the Materials Project"}], "energy_above_that_mixture_meV_per_atom": 18}, "structure": {"cell": {"a": 7.365}, "sites": [["Na", "4a", 0, 0, 0], ["Na", "4c", 0.25, 0.25, 0.25], ["Hg", "4b", 0.5, 0.5, 0.5], ["Pb", "4d", 0.75, 0.75, 0.75]], "relaxed_in": "r²SCAN", "before_relaxation": {"source": "a calculated one from the Materials Cloud three-dimensional crystals database, as copied in the data set Massive Atomic Diversity", "space_group": "F-43m", "cell": {"a": 7.336}, "sites": [["Na", "4a", 0, 0, 0], ["Na", "4c", 0.25, 0.25, 0.25], ["Hg", "4b", 0.5, 0.5, 0.5], ["Pb", "4d", 0.75, 0.75, 0.75]]}}, "notes_on_the_results": {"notes": ["The formation energy is relative to bcc Na, solid Hg and fcc Pb.", "Another structure of this formula, one from the Materials Project in space group Cmcm, lies 7 meV per atom above the crystal.", "The relaxed crystal is itself among the listed phases, one built by analogy with a form of Na₂CdPb.", "No moments survive from a start with parallel spins.", "Its electrons could fill whole bands, but these overlap the next by at least 1.10 eV."]}, "run_times": {"relaxation_and_ground_state": ["The learned potential PET-MAD, first guess at the structure, which DFT may not use (4 atoms): 13 s on 4 vCPUs (AMD EPYC).", "Our DFT code, r²SCAN single point, 3 runs (4 atoms): from 5 s (7×7×7 k-mesh, light settings) to 8 s (7×7×7 k-mesh, spin-polarised, light settings) on 4 vCPUs (AMD EPYC), summing to 20 s.", "Our DFT code, r²SCAN relaxation, 2 runs (4 atoms): 9 s (7×7×7 k-mesh, 4 steps) and 13 s (13×13×13 k-mesh, 2 steps) on 4 vCPUs (AMD EPYC).", "Our DFT code, r²SCAN single point with band energies (4 atoms, 432 k-points, bands at 96 k-points): 14 s on 4 vCPUs (AMD EPYC).", "Our DFT code, r²SCAN single point with density of states (4 atoms, 11×11×11 k-mesh): 11 s on 4 vCPUs (AMD EPYC).", "Our DFT code, r²SCAN+SOC single point with density of states (4 atoms, 11×11×11 k-mesh): 9 s on 16 vCPUs (AMD EPYC).", "Together these used 7.7 vCPU-minutes."]}}